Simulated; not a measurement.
{"formula": "LiTiON", "space_group": "Pmmn", "property": "effective masses", "method": {"name": "r²SCAN without spin–orbit coupling or phonons, as the bare bands' conductivity masses, averaged over each edge's carriers at 300 K", "program": "The DFT code and BoltzTraP2 26.3.1", "known_error": "In our tests against HSE06 with spin–orbit coupling, r²SCAN's mean masses were 8% off for the electrons of 12 semiconductors and 13% off for the holes of nine, which were mostly too light."}, "notes": ["A carrier's mass is the harmonic mean over directions.", "The distance to the next band is the least at one k-point, among the states within 0.1 eV of the edge.", "The remaining notes are on the crystal's structure and ground state.", "The gap in r²SCAN is typically 20 to 30% too narrow, by our tests."], "values": {"electron_mass_mₑ": 1.1, "electron_masses_by_direction_mₑ": {"along a": 0.89, "along b": 1.0, "along c": 1.8}, "electron_density_of_states_mass_mₑ": 3.3, "effective_density_of_conduction_states_at_300_K_per_cm3": 1.5e+20, "conduction_bottom_at": "Γ", "distance_to_the_next_conduction_band_eV": 0.0, "hole_mass_mₑ": 0.39, "hole_masses_by_direction_mₑ": {"along b": 0.16, "along a": 0.82, "along c": 17}, "hole_density_of_states_mass_mₑ": 1.1, "effective_density_of_valence_states_at_300_K_per_cm3": 2.8e+19, "valence_top_at": "Γ", "distance_to_the_next_valence_band_eV": 0.23}, "structure": {"origin_choice": 2, "cell": {"a": 2.962, "b": 4.059, "c": 6.042}, "sites": [["Li", "2a", 0.25, 0.25, 0.1104], ["Ti", "2a", 0.25, 0.25, 0.6338], ["O", "2b", 0.25, 0.75, 0.1461], ["N", "2b", 0.25, 0.75, 0.6014]], "relaxed_in": "r²SCAN", "starting_structure": "a calculated one, made by putting other elements into a structure from the Materials Project or the Crystallography Open Database and relaxing it with the learned potential PET-OMat"}, "ground_state": {"method": "r²SCAN", "program": "dft", "energy_above_hull_meV_per_atom": 12, "magnetic_order": "none"}, "notes_on_the_results": {"notes": ["The remaining notes are on the crystal's structure and ground state.", "The crystal lies 12 meV per atom above another structure of this formula, one from our own calculations in space group Pmmn too but 22% larger in volume."]}, "run_times": {"this_property": ["r²SCAN single point with band energies, 6 runs (8 atoms, 120 k-points): from 4 s (bands at 1 k-point) to 13 s (bands at 320 k-points) on 4 vCPUs (Intel Xeon), summing to 54 s.", "BoltzTraP2, band interpolation and Boltzmann transport (8 atoms, 4 bands, 637 irreducible k-points): 10 s on 4 vCPUs (AMD EPYC).", "Together these used 4.3 vCPU-minutes."]}}